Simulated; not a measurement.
{"formula": "Au12Zn3Al", "space_group": "P4/mmm", "property": "orbital make-up of the electronic states", "method": {"name": "r²SCAN, with Löwdin's projections of the states", "program": "our DFT code", "known_error": "In our tests on 61 crystals, our DFT code and VASP agreed within 0.05 eV on a centre and 1 point on a share nine times in ten, but another choice of orbitals often changes a share by 10 to 60% of itself, and typically moves a centre by 0.1 eV, or by 0.3 for an early metal's d and 0.7 for a metal's p."}, "notes": ["Our DFT code projects the states on free atoms' orbitals, made orthogonal by Löwdin's method, and our own script averages over energy, so counts and shares are approximate.", "A shell's centre is the mean energy of the middle 80% of its filled states, over all its element's atoms, and its marks are the means around their 10% and 90% points. Its count includes its share of the bonds, so a formally empty shell has one too.", "In our tests against measurement (in arXiv:1505.05245 and arXiv:2007.11150), r²SCAN put the d states of Zn and Cd 1.6 to 3.2 eV too high.", "Energies are from the Fermi level, and states are counted down to −12 eV, or −17 for Zn 3d and Al 3p. A shell may have gaps between its marks, so its centre is a mean and needn't be a level. Weight in a distant band can pull a mark far out, and the centre too.", "Densities of states are of both spins, and are converged to about 5%, except beside narrow peaks and in dips. Those at the Fermi level are averaged over about 0.1 eV, so beside a steep edge they take in its tail.", "These states are calculated without spin–orbit coupling, which would split Au 5d."], "caution": "Some of these results are doubtful; see the notes after them.", "structure": {"cell": {"a": 4.08, "c": 16.05}, "sites": [["Au", "1a", 0, 0, 0], ["Au", "1b", 0, 0, 0.5], ["Au", "2g", 0, 0, 0.2497], ["Au", "4i", 0, 0.5, 0.1247], ["Au", "4i", 0, 0.5, 0.3756], ["Zn", "1c", 0.5, 0.5, 0], ["Zn", "2h", 0.5, 0.5, 0.2491], ["Al", "1d", 0.5, 0.5, 0.5]], "relaxed_in": "r²SCAN", "starting_structure": "a calculated one from the Alexandria database"}, "values": {"filled_shells": {"Au 5d": {"electrons_per_atom": 9.7, "centre_eV": -4.88, "lower_mark_eV": -6.9, "upper_mark_eV": -2.9}, "Zn 3d": {"electrons_per_atom": 10.0, "centre_eV": -7.87, "lower_mark_eV": -8.1, "upper_mark_eV": -6.9}, "Al 3p": {"electrons_per_atom": 2.5, "centre_eV": -4.52, "lower_mark_eV": -8.2, "upper_mark_eV": -0.5}}, "states_at_the_fermi_level_per_eV_per_atom": 0.32, "mean_states_per_eV_per_atom_in_ranges_from_the_fermi_level": {"−1.5 to 0 eV": 0.25, "−0.3 to 0 eV": 0.3, "0 to 0.3 eV": 0.31, "0 to 1.5 eV": 0.27}, "shares_at_the_fermi_level_percent": {"Au 5d": 24, "Al 3p": 11, "the rest": 65}, "states_at_the_fermi_level_per_eV_per_atom_of_its_element": {"Au 5d": 0.1, "Zn 3d": 0.003, "Al 3p": 0.58}}, "ground_state": {"method": "r²SCAN", "program": "our DFT code", "energy_above_hull_meV_per_atom": 43, "magnetic_order": "none"}, "notes_on_the_results": {"notes": ["Within 1.5 eV of the Fermi level the density of states, per eV and atom and averaged over about 0.1 eV, is highest (0.38) at −0.60 eV. Within 1.5 eV of the Fermi level it is lowest (0.14) at −1.40 eV.", "The rest of the states lies in shells that aren't named, such as most elements' outer s, or in no orbital, as between the atoms. At the Fermi level it is so large that the named shells are a poor description. Most metals' empty p shells aren't projected on, so their neighbours' counts and shares take in part of that weight."]}, "run_times": {"this_property": ["Our DFT code, r²SCAN single point with density of states (16 atoms, 243 k-points, 1,024-point k-mesh for the density of states): 80 s on 16 vCPUs (Intel Xeon)."]}}